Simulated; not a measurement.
{"material": "amorphous SiO₂/largely crystalline HfO₂ with an oxide layer of 75% Ta and 25% Sr", "family": "dipole layers between amorphous silica and largely crystalline hafnia", "design": {"dopant": "Ta", "codopant": "Sr", "share": 25}, "added_cations_1e14_per_cm2": {"Sr": 1.81, "Ta": 5.44}, "method": "Learned potentials made this structure. NEP89 quenched the two films, and PET-MAD relaxed them, and then, with every mass set to 25 u, melted the middle of the stack at 5000 K, held it at 3200 K for 4.5 ps, cooled it to 1400 K in 9 ps and then to 100 K, and relaxed it. r²SCAN at 500 eV (PAW, Γ point, dipole correction) then relaxed it for up to 12 steps, towards 0.12 eV/Å. Atoms tagged 0 stayed where the potentials put them, and those tagged 2 moved as one body. The undoped stacks' and crystalline oxides' values were calculated beforehand in the DFT code, with the same PAW files. A threshold shift is the vacuum step of a blank, which is the same stack with a layer of HfO₂, less this stack's.", "check_against_measurements": "This method missed its check: for six elements, differences between mean shifts were 0.32 V off, where 0.25 was allowed and predicting no change gives 0.44. That supports a large change's direction, and not its size. The other quantities are unchecked. Measured with Sr alone, in other stacks: the most negative of five caps of unknown dose (Kirsch et al., Applied Physics Letters, 2008), whose shifts were 0.25 to 0.6 V in size (Sivasubramani et al., VLSI Symposium 2007).", "limits": "There is no silicon channel, gate metal or fixed charge, and the layer was put at the interface by hand. The potentials have no explicit long-range electrostatics. PET-MAD's energies favour large dipoles more than r²SCAN's do, so it probably exaggerates differences between layers. The slab's free faces can set its gap. The melt's height is fixed by an assumed volume for each oxide, which the added thickness mostly repeats.", "note": "This is one small glass. Its step scatters from glass to glass by 0.6 to 1.2 V, depending on the layer, so only the mean of many is a prediction. A state's shares are as the DFT code divides it among the atoms, and another division would give other shares.", "zero_of_the_shifts": "The blank only adds HfO₂ to HfO₂, which should shift nothing, yet its vacuum step lies 0.26 ± 0.05 V from that of the stack with no layer, for an unknown cause. So the zero of these shifts is unsure by about that much, and those from the blank were mostly more negative than the measured ones.", "threshold_shift_of_all_cells_V": {"mean": -0.465, "standard_error": 0.065, "cells": 127, "mean_from_the_stack_with_no_layer": -0.205}, "r2SCAN": {"vacuum_step_hafnia_less_silica_eV": -1.381, "slab_gap_eV": 3.939, "highest_filled_state_shares": {"O": 0.95, "Si": 0.0, "Hf": 0.04, "Sr": 0.0, "Ta": 0.01}, "lowest_empty_state_shares": {"O": 0.4, "Si": 0.0, "Hf": 0.08, "Sr": 0.01, "Ta": 0.51}, "threshold_shift_V": -0.227, "largest_force_left_eV_per_angstrom": 1.925, "dopants": {"Sr": {"effective_coordination_number": 5.36, "oxygen_bond_angstrom": 2.56, "share_of_its_oxygens_on_Si": 0.08, "share_of_its_oxygens_on_Hf": 0.77}, "Ta": {"effective_coordination_number": 5.03, "oxygen_bond_angstrom": 1.952, "share_of_its_oxygens_on_Si": 0.29, "share_of_its_oxygens_on_Hf": 0.54}}, "Si_O_Si_bridges": 44, "oxygens_on_one_Si": 8, "O_O_bonds": 0}, "structure_from_the_learned_potentials": {"cell_angstrom": [10.5, 10.5, 29.0], "elements": "O O O Si O Si O Si O O O Si Si O Si O Si O O Si O O O Si Si O O O Si Si O Si O Si O Si O Si O Si O O Si O Si O O O O Si O O O O O O O O O O Si O Si O Si O O O O O Si O Hf Hf O Hf O O O O O O Hf O Hf Hf O Hf O Hf O O O O O Hf Hf Hf O O Hf O Hf O O O O Hf Hf O O O Hf O O O Hf O O Hf O O O Hf O O O O O O Hf O Hf O O O Hf O O Hf O O Hf O O O O Sr O Sr O O Ta O O Ta O O O O O O Ta Ta Ta Ta O O O", "tags": "1110100110100011111010010000001110010101011001001011010100111100100011102221121221221211112211121112121211212121221211222122212121112122121212211111111111111111111111111", "positions_angstrom": [[2.53, 5.972, 9.719], [4.125, 2.363, 11.329], [4.61, 0.36, 9.626], [3.048, 6.274, 8.244], [5.699, 5.653, 9.515], [3.704, 4.766, 5.778], [3.866, 1.414, 7.289], [4.525, 0.804, 11.191], [0.837, 9.198, 11.889], [5.513, 8.206, 5.164], [7.333, 6.257, 11.454], [8.765, 9.824, 6.096], [5.03, 0.634, 8.106], [2.208, 0.648, 5.34], [2.399, 9.224, 11.369], [7.188, 1.518, 14.366], [5.644, 7.129, 8.794], [8.946, 8.196, 11.0], [8.36, 1.63, 9.684], [8.962, 6.721, 6.288], [8.557, 0.015, 16.455], [8.94, 5.704, 7.567], [10.147, 10.12, 5.252], [2.395, 5.034, 10.996], [7.987, 1.631, 8.083], [7.657, 6.452, 5.317], [0.04, 3.918, 8.724], [5.44, 9.821, 7.214], [5.764, 9.775, 5.607], [8.961, 4.293, 8.364], [3.184, 7.943, 12.029], [8.139, 2.809, 13.907], [1.356, 1.467, 8.867], [3.611, 1.467, 5.688], [2.461, 5.691, 5.175], [7.365, 7.84, 11.123], [8.666, 0.412, 7.286], [9.029, 1.664, 11.157], [1.766, 6.825, 7.422], [1.162, 10.329, 8.882], [6.324, 6.992, 7.361], [8.08, 4.443, 9.701], [4.793, 3.567, 12.148], [6.371, 1.542, 8.156], [6.106, 6.777, 5.756], [9.05, 0.159, 11.811], [8.414, 3.063, 7.434], [5.112, 5.533, 5.352], [2.249, 9.457, 9.744], [1.471, 6.856, 5.813], [6.525, 8.11, 9.731], [10.254, 9.981, 9.608], [4.819, 0.511, 5.012], [3.862, 4.898, 11.796], [8.879, 8.308, 6.692], [6.212, 3.888, 11.458], [3.632, 4.993, 7.399], [3.628, 3.132, 5.366], [4.486, 2.709, 18.686], [0.009, 2.229, 10.917], [9.927, 9.459, 11.109], [5.929, 0.664, 11.957], [1.202, 9.896, 5.758], [1.726, 8.403, 5.279], [6.828, 5.042, 10.527], [1.096, 9.805, 7.363], [4.09, 7.516, 8.442], [7.354, 10.024, 5.28], [8.485, 2.597, 12.349], [2.002, 3.607, 10.401], [0.83, 2.801, 9.657], [10.402, 6.494, 5.546], [4.02, 9.439, 23.554], [9.277, 9.434, 23.566], [5.167, 0.686, 23.988], [7.812, 1.809, 16.538], [1.997, 4.251, 20.236], [0.24, 2.434, 22.17], [7.081, 3.989, 16.522], [5.492, 5.938, 22.169], [5.163, 4.189, 23.983], [1.774, 9.567, 18.244], [4.016, 5.936, 23.554], [8.023, 2.434, 21.983], [5.954, 4.234, 18.287], [1.358, 0.686, 22.452], [9.471, 4.069, 19.968], [0.287, 0.605, 18.729], [2.691, 4.9, 14.453], [8.442, 5.823, 19.833], [0.243, 9.436, 22.171], [8.018, 5.938, 21.983], [1.553, 0.665, 20.36], [1.554, 2.11, 18.257], [6.854, 4.153, 20.25], [1.353, 7.685, 22.448], [5.599, 7.569, 18.616], [2.735, 2.408, 19.777], [6.81, 7.8, 20.362], [2.727, 0.691, 23.927], [3.212, 6.141, 16.442], [10.42, 7.68, 23.981], [2.822, 6.096, 19.843], [5.162, 7.686, 23.985], [2.688, 7.418, 14.87], [7.267, 8.688, 17.956], [7.981, 0.686, 23.945], [3.028, 9.468, 19.836], [4.017, 2.436, 23.556], [9.694, 9.429, 18.457], [2.766, 5.932, 21.965], [6.978, 2.369, 18.461], [1.354, 4.184, 22.449], [2.772, 9.447, 21.966], [4.416, 5.546, 18.75], [5.498, 9.439, 22.175], [8.406, 2.459, 19.917], [4.854, 4.722, 16.225], [2.723, 4.187, 23.922], [9.275, 2.432, 23.566], [0.238, 5.933, 22.166], [9.392, 7.634, 20.136], [7.977, 7.687, 23.939], [6.608, 4.187, 22.465], [10.42, 4.183, 23.984], [6.769, 0.481, 20.151], [2.77, 2.434, 21.965], [9.369, 0.676, 20.223], [2.724, 7.688, 23.917], [5.835, 0.908, 16.898], [8.23, 9.297, 19.869], [6.652, 8.667, 12.266], [9.272, 5.932, 23.565], [4.702, 9.633, 18.48], [7.977, 4.185, 23.939], [8.027, 9.444, 21.984], [0.247, 7.692, 18.468], [10.424, 0.683, 23.986], [1.55, 7.718, 20.264], [6.612, 0.687, 22.469], [8.008, 9.134, 14.446], [5.497, 2.436, 22.175], [6.607, 7.687, 22.466], [1.968, 6.558, 17.967], [5.214, 9.783, 14.401], [7.364, 6.825, 15.69], [4.015, 0.778, 20.116], [0.149, 3.963, 17.279], [4.594, 7.475, 16.861], [3.624, 9.825, 16.1], [3.296, 10.478, 11.866], [7.469, 4.323, 13.923], [6.459, 5.35, 15.121], [4.769, 3.328, 13.747], [5.04, 6.16, 13.966], [8.346, 8.642, 16.243], [10.026, 7.945, 16.434], [9.773, 5.984, 18.29], [1.672, 5.796, 12.211], [2.536, 4.145, 16.782], [4.088, 7.725, 20.025], [6.962, 5.992, 18.416], [5.474, 0.944, 18.763], [6.66, 10.156, 13.483], [3.208, 6.494, 13.321], [3.515, 3.376, 15.326], [2.968, 1.677, 15.422], [9.382, 2.017, 17.991], [9.148, 2.782, 15.183]]}, "structure_after_r2SCAN": {"cell_angstrom": [10.5, 10.5, 29.0], "elements": "O O O Si O Si O Si O O O Si Si O Si O Si O O Si O O O Si Si O O O Si Si O Si O Si O Si O Si O Si O O Si O Si O O O O Si O O O O O O O O O O Si O Si O Si O O O O O Si O Hf Hf O Hf O O O O O O Hf O Hf Hf O Hf O Hf O O O O O Hf Hf Hf O O Hf O Hf O O O O Hf Hf O O O Hf O O O Hf O O Hf O O O Hf O O O O O O Hf O Hf O O O Hf O O Hf O O Hf O O O O Sr O Sr O O Ta O O Ta O O O O O O Ta Ta Ta Ta O O O", "tags": "1110100110100011111010010000001110010101011001001011010100111100100011102221121221221211112211121112121211212121221211222122212121112122121212211111111111111111111111111", "positions_angstrom": [[2.512, 5.934, 9.69], [4.062, 2.29, 11.452], [4.514, 0.376, 9.596], [3.048, 6.274, 8.244], [5.682, 5.643, 9.487], [3.704, 4.766, 5.778], [3.866, 1.414, 7.289], [4.463, 0.759, 11.167], [0.729, 9.317, 11.895], [5.513, 8.206, 5.164], [7.27, 6.26, 11.44], [8.765, 9.824, 6.096], [5.03, 0.634, 8.106], [2.208, 0.648, 5.34], [2.272, 9.231, 11.34], [6.946, 1.781, 14.056], [5.639, 7.129, 8.794], [8.838, 8.267, 11.045], [8.382, 1.684, 9.661], [8.962, 6.721, 6.288], [7.256, 0.161, 16.244], [8.94, 5.704, 7.567], [10.147, 10.12, 5.252], [2.343, 4.886, 10.866], [7.987, 1.631, 8.083], [7.657, 6.452, 5.317], [0.04, 3.918, 8.724], [5.44, 9.821, 7.214], [5.764, 9.775, 5.607], [8.961, 4.293, 8.364], [2.904, 7.848, 11.89], [7.964, 3.048, 13.704], [1.257, 1.436, 8.758], [3.611, 1.467, 5.688], [2.461, 5.691, 5.175], [7.267, 7.863, 11.188], [8.666, 0.412, 7.286], [9.041, 1.754, 11.129], [1.766, 6.825, 7.422], [1.066, 10.316, 8.867], [6.324, 6.992, 7.361], [8.064, 4.449, 9.696], [4.721, 3.561, 12.148], [6.371, 1.542, 8.156], [6.106, 6.777, 5.756], [8.962, 0.267, 11.821], [8.414, 3.063, 7.434], [5.112, 5.533, 5.352], [2.152, 9.473, 9.733], [1.471, 6.856, 5.813], [6.433, 8.129, 9.789], [10.16, 10.0, 9.608], [4.819, 0.511, 5.012], [3.758, 4.839, 11.736], [8.879, 8.308, 6.692], [6.117, 3.877, 11.41], [3.632, 4.993, 7.399], [3.628, 3.132, 5.366], [3.874, 3.002, 18.771], [0.062, 2.218, 10.898], [9.809, 9.535, 11.125], [5.929, 0.609, 11.793], [1.202, 9.896, 5.758], [1.726, 8.403, 5.279], [6.794, 5.035, 10.512], [1.096, 9.805, 7.363], [4.09, 7.516, 8.442], [7.354, 10.024, 5.28], [8.497, 2.817, 12.21], [2.116, 3.472, 10.185], [0.823, 2.754, 9.581], [10.402, 6.494, 5.546], [3.304, 9.553, 23.21], [8.56, 9.548, 23.222], [4.45, 0.8, 23.644], [7.269, 2.08, 16.209], [1.255, 4.381, 19.893], [-0.476, 2.548, 21.825], [6.715, 4.161, 16.295], [4.776, 6.052, 21.825], [4.446, 4.302, 23.639], [1.04, 9.616, 17.939], [3.3, 6.049, 23.209], [7.306, 2.548, 21.639], [5.337, 4.361, 17.966], [0.641, 0.8, 22.107], [8.82, 4.118, 19.649], [-0.386, 0.673, 18.358], [2.622, 4.788, 14.342], [7.815, 5.896, 19.524], [-0.473, 9.549, 21.827], [7.301, 6.051, 21.638], [0.846, 0.757, 20.022], [0.921, 2.132, 17.91], [6.238, 4.25, 19.923], [0.636, 7.798, 22.103], [4.926, 7.677, 18.292], [2.015, 2.549, 19.483], [6.085, 7.961, 20.059], [2.01, 0.804, 23.582], [2.736, 6.086, 16.234], [9.703, 7.794, 23.637], [2.152, 6.212, 19.521], [4.446, 7.8, 23.64], [2.156, 7.295, 14.632], [6.598, 8.707, 17.7], [7.264, 0.8, 23.6], [2.346, 9.6, 19.489], [3.301, 2.549, 23.212], [8.908, 9.544, 17.882], [2.049, 6.046, 21.62], [6.305, 2.434, 18.101], [0.637, 4.298, 22.105], [2.055, 9.56, 21.622], [3.77, 5.704, 18.424], [4.781, 9.552, 21.83], [7.72, 2.52, 19.585], [4.534, 4.977, 16.064], [2.006, 4.301, 23.578], [8.558, 2.545, 23.222], [-0.479, 6.047, 21.822], [8.708, 7.802, 19.732], [7.261, 7.8, 23.595], [5.892, 4.3, 22.121], [9.703, 4.296, 23.639], [6.044, 0.636, 19.78], [2.054, 2.547, 21.621], [8.683, 0.718, 19.845], [2.007, 7.802, 23.572], [4.54, 1.786, 16.492], [7.496, 9.415, 19.491], [6.585, 8.638, 12.392], [8.555, 6.046, 23.221], [4.048, 9.871, 18.057], [7.26, 4.299, 23.595], [7.31, 9.557, 21.639], [-0.404, 7.772, 18.128], [9.707, 0.797, 23.642], [0.874, 7.807, 19.926], [5.896, 0.801, 22.124], [8.089, 9.416, 14.326], [4.78, 2.55, 21.831], [5.891, 7.801, 22.122], [1.295, 6.51, 17.638], [5.204, 9.876, 14.43], [6.922, 7.062, 15.453], [3.3, 0.908, 19.762], [-0.329, 4.072, 16.98], [3.912, 7.634, 16.588], [3.169, 9.954, 15.586], [3.274, 10.391, 11.872], [7.294, 4.549, 13.749], [6.105, 5.475, 14.884], [4.734, 3.454, 13.765], [4.75, 6.288, 13.742], [7.849, 8.755, 16.063], [9.513, 7.937, 16.16], [9.135, 6.041, 18.005], [1.448, 5.534, 12.031], [2.253, 3.987, 16.611], [3.386, 7.892, 19.654], [6.313, 6.107, 18.157], [4.689, 1.196, 18.4], [6.593, 10.278, 13.446], [2.88, 6.393, 13.175], [3.309, 3.162, 15.24], [2.332, 1.702, 14.784], [8.745, 2.116, 17.644], [8.868, 2.93, 15.043]]}, "run_times": ["melt and quench of 2 cells with the learned potential PET-MAD, 64 runs (169 atoms): 2,132 to 3,980 s each on 4 vCPUs (AMD EPYC, Intel Xeon).", "r²SCAN relaxation, 128 runs (169 atoms): 130 to 752 s each on 16 vCPUs (AMD EPYC, Intel Xeon).", "HSE06 single point, 4 runs (169 atoms): 419 to 652 s each on 16 vCPUs (AMD EPYC)."]}